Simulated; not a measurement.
{"material": "amorphous Ta₀.₆Ti₀.₄O₂.₃ on 4H-SiC", "family": "amorphous insulators on GaN and silicon carbide", "design": {"channel": "4H-SiC", "host": "Ta", "guest": "Ti", "share": 0.4, "nitrogen": 0}, "what": "one periodic stack of amorphous Ta₀.₆Ti₀.₄O₂.₃ and 4H-SiC(0001), with two interfaces", "formula": "Ta18Ti12C120H24O81Si120", "method": "Quenched from the melt with the learned potential PET-MAD, and partly relaxed in r²SCAN with the channel's inner planes held. The barriers use this stack's line-up, HSE06 edges for the channel, and dielectric-dependent PBE0 edges for the vibrating glass. The channel is two mirrored halves, whose backs are capped with hydrogen and face each other across a gap.", "check_against_measurements": {"summary": "Barriers for holes were compared with 18 photoemission values from three groups, mostly of simple oxides on GaN. A change of insulator within one group's values was 0.63 eV off, against 1.03 eV for predicting no change, but among the metal oxides alone it was hardly better than predicting no change. Barriers for electrons failed the same check (1.6 eV off, no better than no change), and oxynitrides, the interface's own dipole and the other properties are unchecked.", "properties": {"barrier for holes": {"bar": "missed, with an error in a change of 0.63 eV, where 0.5 was allowed and predicting no change gives 1.03", "least_change_taken_as_resolved": "0.65 eV"}}, "failed": {"barrier for electrons": "an error in a change of 1.63 eV, against a bar of 0.50 and 1.60 for predicting no change"}}, "caveats": ["The hybrid's gaps of these glasses can miss those of real films by about 2 eV either way. Silica's is 9.9 eV against a measured 8.9 (Afanas'ev and Stesmans, 2000), and MgO's barriers on GaN are 2.3 eV for holes and 0.1 for electrons, against a measured 1.2 and 2.8 (Supardan and colleagues, 2019)."], "caution": "Some of these results are doubtful; see the notes after them.", "quench_ps": 13.8, "barriers_ev": {"electrons": 0.074, "holes": 2.091}, "r2scan_gap_at_one_k_point_ev": 2.235, "largest_force_left_ev_angstrom": 0.16, "structure_from_learned_potential": {"lattice_angstrom": [[9.228, 5.328, 0.0], [-9.228, 5.328, 0.0], [0.0, 0.0, 45.539]], "sites_fractional": [["Si", 0.9956, 0.5034, 0.6056], ["Si", 0.1697, 0.8355, 0.6016], ["Si", 0.9988, 0.0042, 0.602], ["Si", 0.1684, 0.3365, 0.6029], ["Si", 0.3311, 0.6661, 0.6024], ["Si", 0.3274, 0.1668, 0.6024], ["Si", 0.5, 0.5036, 0.6021], ["Si", 0.6682, 0.8337, 0.6024], ["Si", 0.4999, 0.003, 0.6005], ["Si", 0.6634, 0.3298, 0.6021], ["Si", 0.8313, 0.6684, 0.601], ["Si", 0.8268, 0.1628, 0.6023], ["C", 0.1642, 0.665, 0.5888], ["C", 0.333, 0.0031, 0.5876], ["C", 0.1641, 0.1695, 0.5877], ["C", 0.3328, 0.5017, 0.5882], ["C", 0.499, 0.833, 0.5891], ["C", 0.4976, 0.3342, 0.5892], ["C", 0.665, 0.6676, 0.5874], ["C", 0.8317, 0.9998, 0.5877], ["C", 0.666, 0.1673, 0.5868], ["C", 0.831, 0.4996, 0.589], ["C", 0.0013, 0.8364, 0.5889], ["C", 0.9979, 0.335, 0.591], ["Si", 0.1658, 0.6656, 0.5471], ["Si", 0.3332, 0.0008, 0.5464], ["Si", 0.1661, 0.1673, 0.5466], ["Si", 0.3331, 0.5002, 0.5467], ["Si", 0.4998, 0.8329, 0.5469], ["Si", 0.4996, 0.3335, 0.5471], ["Si", 0.6661, 0.6668, 0.5464], ["Si", 0.833, 0.9999, 0.5466], ["Si", 0.6668, 0.1669, 0.5461], ["Si", 0.8333, 0.4996, 0.5471], ["Si", 0.0004, 0.8342, 0.5469], ["Si", 0.9996, 0.334, 0.5478], ["C", 0.1667, 0.5, 0.5328], ["C", 0.3333, 0.8333, 0.5328], ["C", 0.1667, 1.0, 0.5328], ["C", 0.3333, 0.3333, 0.5328], ["C", 0.5, 0.6667, 0.5328], ["C", 0.5, 0.1667, 0.5328], ["C", 0.6667, 0.5, 0.5328], ["C", 0.8333, 0.8333, 0.5328], ["C", 0.6667, 1.0, 0.5328], ["C", 0.8333, 0.3333, 0.5328], ["C", 0.0, 0.6667, 0.5328], ["C", 0.0, 0.1667, 0.5328], ["Si", 0.1667, 0.5, 0.4912], ["Si", 0.3333, 0.8333, 0.4912], ["Si", 0.1667, 1.0, 0.4912], ["Si", 0.3333, 0.3333, 0.4912], ["Si", 0.5, 0.6667, 0.4912], ["Si", 0.5, 0.1667, 0.4912], ["Si", 0.6667, 0.5, 0.4912], ["Si", 0.8333, 0.8333, 0.4912], ["Si", 0.6667, 1.0, 0.4912], ["Si", 0.8333, 0.3333, 0.4912], ["Si", 0.0, 0.6667, 0.4912], ["Si", 0.0, 0.1667, 0.4912], ["C", 0.1667, 0.6667, 0.4773], ["C", 0.3333, 0.0, 0.4773], ["C", 0.1667, 0.1667, 0.4773], ["C", 0.3333, 0.5, 0.4773], ["C", 0.5, 0.8333, 0.4773], ["C", 0.5, 0.3333, 0.4773], ["C", 0.6667, 0.6667, 0.4773], ["C", 0.8333, 0.0, 0.4773], ["C", 0.6667, 0.1667, 0.4773], ["C", 0.8333, 0.5, 0.4773], ["C", 0.0, 0.8333, 0.4773], ["C", 0.0, 0.3333, 0.4773], ["Si", 0.1667, 0.6667, 0.4359], ["Si", 0.3333, 0.0, 0.4359], ["Si", 0.1667, 0.1667, 0.4359], ["Si", 0.3333, 0.5, 0.4359], ["Si", 0.5, 0.8333, 0.4359], ["Si", 0.5, 0.3333, 0.4359], ["Si", 0.6667, 0.6667, 0.4359], ["Si", 0.8333, 0.0, 0.4359], ["Si", 0.6667, 0.1667, 0.4359], ["Si", 0.8333, 0.5, 0.4359], ["Si", 0.0, 0.8333, 0.4359], ["Si", 0.0, 0.3333, 0.4359], ["C", 1.0, 0.5, 0.4222], ["C", 0.1667, 0.8333, 0.4222], ["C", 0.0, 0.0, 0.4222], ["C", 0.1667, 0.3333, 0.4222], ["C", 0.3333, 0.6667, 0.4222], ["C", 0.3333, 0.1667, 0.4222], ["C", 0.5, 0.5, 0.4222], ["C", 0.6667, 0.8333, 0.4222], ["C", 0.5, 1.0, 0.4222], ["C", 0.6667, 0.3333, 0.4222], ["C", 0.8333, 0.6667, 0.4222], ["C", 0.8333, 0.1667, 0.4222], ["Si", 1.0, 0.5, 0.3806], ["Si", 0.1667, 0.8333, 0.3806], ["Si", 0.0, 0.0, 0.3806], ["Si", 0.1667, 0.3333, 0.3806], ["Si", 0.3333, 0.6667, 0.3806], ["Si", 0.3333, 0.1667, 0.3806], ["Si", 0.5, 0.5, 0.3806], ["Si", 0.6667, 0.8333, 0.3806], ["Si", 0.5, 1.0, 0.3806], ["Si", 0.6667, 0.3333, 0.3806], ["Si", 0.8333, 0.6667, 0.3806], ["Si", 0.8333, 0.1667, 0.3806], ["C", 0.1667, 0.6667, 0.3668], ["C", 0.3333, 0.0, 0.3668], ["C", 0.1667, 0.1667, 0.3668], ["C", 0.3333, 0.5, 0.3668], ["C", 0.5, 0.8333, 0.3668], ["C", 0.5, 0.3333, 0.3668], ["C", 0.6667, 0.6667, 0.3668], ["C", 0.8333, 0.0, 0.3668], ["C", 0.6667, 0.1667, 0.3668], ["C", 0.8333, 0.5, 0.3668], ["C", 0.0, 0.8333, 0.3668], ["C", 0.0, 0.3333, 0.3668], ["H", 0.1667, 0.6667, 0.3433], ["H", 0.3333, 0.0, 0.3433], ["H", 0.1667, 0.1667, 0.3433], ["H", 0.3333, 0.5, 0.3433], ["H", 0.5, 0.8333, 0.3433], ["H", 0.5, 0.3333, 0.3433], ["H", 0.6667, 0.6667, 0.3433], ["H", 0.8333, 0.0, 0.3433], ["H", 0.6667, 0.1667, 0.3433], ["H", 0.8333, 0.5, 0.3433], ["H", 0.0, 0.8333, 0.3433], ["H", 0.0, 0.3333, 0.3433], ["Si", 0.0036, 0.5074, 0.997], ["Si", 0.1732, 0.8357, 0.0005], ["Si", 0.0028, 0.0006, 0.9987], ["Si", 0.1652, 0.331, 0.9989], ["Si", 0.3363, 0.6693, 0.9991], ["Si", 0.332, 0.1682, 0.0005], ["Si", 0.4998, 0.4993, 0.0016], ["Si", 0.6647, 0.8331, 0.9995], ["Si", 0.5015, 0.9995, 0.9999], ["Si", 0.6599, 0.3278, 0.0013], ["Si", 0.8306, 0.6599, 0.9972], ["Si", 0.8317, 0.1695, 0.9995], ["C", 0.1685, 0.6667, 0.0136], ["C", 0.3367, 0.0039, 0.0138], ["C", 0.1655, 0.166, 0.0142], ["C", 0.3317, 0.5, 0.013], ["C", 0.5001, 0.8337, 0.0142], ["C", 0.4978, 0.3325, 0.0152], ["C", 0.6689, 0.6677, 0.013], ["C", 0.8346, 0.0013, 0.0121], ["C", 0.6655, 0.1652, 0.0146], ["C", 0.8323, 0.4966, 0.0124], ["C", 0.9992, 0.8305, 0.0117], ["C", 0.0006, 0.3371, 0.0119], ["Si", 0.1668, 0.6661, 0.0549], ["Si", 0.3342, 0.0009, 0.0553], ["Si", 0.1664, 0.1665, 0.0553], ["Si", 0.3326, 0.5, 0.0549], ["Si", 0.4997, 0.8333, 0.0553], ["Si", 0.4995, 0.3329, 0.0559], ["Si", 0.6677, 0.6671, 0.0549], ["Si", 0.8337, 0.0004, 0.0546], ["Si", 0.6664, 0.1662, 0.0556], ["Si", 0.8337, 0.4996, 0.0546], ["Si", 0.9994, 0.8325, 0.0543], ["Si", 0.0002, 0.3346, 0.0543], ["C", 0.1667, 0.5, 0.069], ["C", 0.3333, 0.8333, 0.069], ["C", 0.1667, 1.0, 0.069], ["C", 0.3333, 0.3333, 0.069], ["C", 0.5, 0.6667, 0.069], ["C", 0.5, 0.1667, 0.069], ["C", 0.6667, 0.5, 0.069], ["C", 0.8333, 0.8333, 0.069], ["C", 0.6667, 1.0, 0.069], ["C", 0.8333, 0.3333, 0.069], ["C", 0.0, 0.6667, 0.069], ["C", 0.0, 0.1667, 0.069], ["Si", 0.1667, 0.5, 0.1106], ["Si", 0.3333, 0.8333, 0.1106], ["Si", 0.1667, 1.0, 0.1106], ["Si", 0.3333, 0.3333, 0.1106], ["Si", 0.5, 0.6667, 0.1106], ["Si", 0.5, 0.1667, 0.1106], ["Si", 0.6667, 0.5, 0.1106], ["Si", 0.8333, 0.8333, 0.1106], ["Si", 0.6667, 1.0, 0.1106], ["Si", 0.8333, 0.3333, 0.1106], ["Si", 0.0, 0.6667, 0.1106], ["Si", 0.0, 0.1667, 0.1106], ["C", 0.1667, 0.6667, 0.1244], ["C", 0.3333, 0.0, 0.1244], ["C", 0.1667, 0.1667, 0.1244], ["C", 0.3333, 0.5, 0.1244], ["C", 0.5, 0.8333, 0.1244], ["C", 0.5, 0.3333, 0.1244], ["C", 0.6667, 0.6667, 0.1244], ["C", 0.8333, 0.0, 0.1244], ["C", 0.6667, 0.1667, 0.1244], ["C", 0.8333, 0.5, 0.1244], ["C", 0.0, 0.8333, 0.1244], ["C", 0.0, 0.3333, 0.1244], ["Si", 0.1667, 0.6667, 0.1659], ["Si", 0.3333, 0.0, 0.1659], ["Si", 0.1667, 0.1667, 0.1659], ["Si", 0.3333, 0.5, 0.1659], ["Si", 0.5, 0.8333, 0.1659], ["Si", 0.5, 0.3333, 0.1659], ["Si", 0.6667, 0.6667, 0.1659], ["Si", 0.8333, 0.0, 0.1659], ["Si", 0.6667, 0.1667, 0.1659], ["Si", 0.8333, 0.5, 0.1659], ["Si", 0.0, 0.8333, 0.1659], ["Si", 0.0, 0.3333, 0.1659], ["C", 1.0, 0.5, 0.1796], ["C", 0.1667, 0.8333, 0.1796], ["C", 0.0, 0.0, 0.1796], ["C", 0.1667, 0.3333, 0.1796], ["C", 0.3333, 0.6667, 0.1796], ["C", 0.3333, 0.1667, 0.1796], ["C", 0.5, 0.5, 0.1796], ["C", 0.6667, 0.8333, 0.1796], ["C", 0.5, 1.0, 0.1796], ["C", 0.6667, 0.3333, 0.1796], ["C", 0.8333, 0.6667, 0.1796], ["C", 0.8333, 0.1667, 0.1796], ["Si", 1.0, 0.5, 0.2212], ["Si", 0.1667, 0.8333, 0.2212], ["Si", 0.0, 0.0, 0.2212], ["Si", 0.1667, 0.3333, 0.2212], ["Si", 0.3333, 0.6667, 0.2212], ["Si", 0.3333, 0.1667, 0.2212], ["Si", 0.5, 0.5, 0.2212], ["Si", 0.6667, 0.8333, 0.2212], ["Si", 0.5, 1.0, 0.2212], ["Si", 0.6667, 0.3333, 0.2212], ["Si", 0.8333, 0.6667, 0.2212], ["Si", 0.8333, 0.1667, 0.2212], ["C", 0.1667, 0.6667, 0.235], ["C", 0.3333, 0.0, 0.235], ["C", 0.1667, 0.1667, 0.235], ["C", 0.3333, 0.5, 0.235], ["C", 0.5, 0.8333, 0.235], ["C", 0.5, 0.3333, 0.235], ["C", 0.6667, 0.6667, 0.235], ["C", 0.8333, 0.0, 0.235], ["C", 0.6667, 0.1667, 0.235], ["C", 0.8333, 0.5, 0.235], ["C", 0.0, 0.8333, 0.235], ["C", 0.0, 0.3333, 0.235], ["H", 0.1667, 0.6667, 0.2585], ["H", 0.3333, 0.0, 0.2585], ["H", 0.1667, 0.1667, 0.2585], ["H", 0.3333, 0.5, 0.2585], ["H", 0.5, 0.8333, 0.2585], ["H", 0.5, 0.3333, 0.2585], ["H", 0.6667, 0.6667, 0.2585], ["H", 0.8333, 0.0, 0.2585], ["H", 0.6667, 0.1667, 0.2585], ["H", 0.8333, 0.5, 0.2585], ["H", 0.0, 0.8333, 0.2585], ["H", 0.0, 0.3333, 0.2585], ["O", 0.8207, 0.6727, 0.6363], ["O", 0.625, 0.3005, 0.9655], ["Ta", 0.1557, 0.5548, 0.7395], ["O", 0.1991, 0.0609, 0.6928], ["Ta", 0.2412, 0.7528, 0.6689], ["O", 0.0646, 0.4669, 0.8402], ["Ti", 0.1632, 0.1541, 0.6646], ["O", 0.9965, 0.9214, 0.8628], ["O", 0.3288, 0.2322, 0.795], ["Ta", 0.5144, 0.8204, 0.9334], ["Ta", 0.3944, 0.0917, 0.8746], ["Ti", 0.9057, 0.526, 0.6802], ["O", 0.3321, 0.3406, 0.919], ["O", 0.738, 0.2475, 0.7458], ["O", 0.0323, 0.7512, 0.9245], ["O", 0.2862, 0.5008, 0.7531], ["O", 0.7038, 0.3872, 0.799], ["Ta", 0.654, 0.2329, 0.8273], ["O", 0.9916, 0.1522, 0.6842], ["O", 0.329, 0.1811, 0.9641], ["O", 0.6392, 0.0069, 0.9154], ["O", 0.0001, 0.9223, 0.8082], ["O", 0.2333, 0.573, 0.6926], ["O", 0.7925, 0.3536, 0.921], ["Ti", 0.3764, 0.9264, 0.7684], ["O", 0.5026, 0.5239, 0.6384], ["O", 0.3877, 0.9008, 0.686], ["O", 0.9492, 0.4723, 0.7189], ["O", 0.1933, 0.3493, 0.6392], ["O", 0.9286, 0.108, 0.8477], ["O", 0.253, 0.1108, 0.8473], ["O", 0.1918, 0.836, 0.6368], ["O", 0.2566, 0.8958, 0.801], ["O", 0.0253, 0.5097, 0.7725], ["Ta", 0.6708, 0.1718, 0.9368], ["O", 0.7461, 0.9428, 0.8019], ["O", 0.4318, 0.4898, 0.8029], ["Ta", 0.3628, 0.188, 0.7179], ["O", 0.6547, 0.3053, 0.6376], ["O", 0.7536, 0.5548, 0.6863], ["O", 0.025, 0.1602, 0.9063], ["O", 0.7957, 0.3542, 0.8555], ["O", 0.643, 0.501, 0.9179], ["O", 0.5082, 0.2016, 0.6909], ["Ta", 0.8234, 0.4454, 0.7644], ["O", 0.7988, 0.1372, 0.6377], ["O", 0.992, 0.5199, 0.6416], ["Ti", 0.8547, 0.9194, 0.8299], ["O", 0.4755, 0.3669, 0.7404], ["O", 0.3477, 0.6848, 0.963], ["O", 0.6844, 0.8325, 0.6384], ["O", 0.5334, 0.9039, 0.7595], ["O", 0.5174, 0.0016, 0.9636], ["O", 0.5159, 0.6241, 0.6875], ["O", 0.5714, 0.7167, 0.9074], ["O", 0.342, 0.7963, 0.9155], ["O", 0.4984, 0.4823, 0.9663], ["Ta", 0.3397, 0.5023, 0.6691], ["O", 0.1901, 0.3011, 0.8469], ["O", 0.2072, 0.844, 0.9657], ["Ti", 0.6927, 0.0409, 0.7768], ["O", 0.2629, 0.9009, 0.8654], ["O", 0.7065, 0.0617, 0.6905], ["Ta", 0.3725, 0.3379, 0.8302], ["O", 0.5063, 0.2742, 0.8456], ["Ti", 0.8505, 0.2417, 0.7157], ["Ta", 0.0127, 0.2881, 0.8255], ["O", 0.0439, 0.3211, 0.7306], ["Ta", 0.6458, 0.6274, 0.8814], ["Ti", 0.9562, 0.5325, 0.8627], ["O", 0.8418, 0.0763, 0.7465], ["O", 0.3003, 0.1599, 0.6377], ["Ta", 0.1477, 0.1665, 0.9355], ["O", 0.2139, 0.0832, 0.9028], ["O", 0.3727, 0.0584, 0.7437], ["Ta", 0.6159, 0.151, 0.666], ["O", 0.8103, 0.8512, 0.6864], ["O", 0.0682, 0.7027, 0.6891], ["O", 0.0193, 0.5416, 0.9608], ["O", 0.8041, 0.314, 0.6817], ["O", 0.4982, 0.1825, 0.9138], ["O", 0.5504, 0.08, 0.8588], ["O", 0.8264, 0.6093, 0.8832], ["Ti", 0.8324, 0.0176, 0.6669], ["O", 0.0904, 0.2734, 0.7893], ["O", 0.9981, 0.0241, 0.6381], ["Ti", 0.0364, 0.1815, 0.7534], ["Ti", 0.0957, 0.1065, 0.8726], ["O", 0.2069, 0.1955, 0.7434], ["Ta", 0.1325, 0.8836, 0.8314], ["Ti", 0.3598, 0.3797, 0.7678], ["O", 0.4883, 0.4878, 0.8627], ["Ti", 0.1715, 0.7129, 0.937], ["O", 0.7172, 0.761, 0.851], ["O", 0.252, 0.7516, 0.7478], ["O", 0.3252, 0.6566, 0.6395], ["O", 0.5057, 0.0137, 0.6361], ["O", 0.6464, 0.8288, 0.964], ["O", 0.8183, 0.6302, 0.9618], ["Ta", 0.4845, 0.3456, 0.9378], ["O", 0.3072, 0.3315, 0.6876], ["O", 0.0252, 0.5504, 0.8994], ["O", 0.5537, 0.0825, 0.7965], ["O", 0.8117, 0.1784, 0.9639], ["Ta", 0.864, 0.5644, 0.9243], ["O", 0.824, 0.2214, 0.8082], ["O", 0.1564, 0.3107, 0.9633], ["Ta", 0.6975, 0.6782, 0.6674], ["O", 0.0229, 0.0161, 0.9627], ["O", 0.801, 0.5843, 0.7511], ["O", 0.0146, 0.6877, 0.8366]]}, "structure_after_r2scan": {"lattice_angstrom": [[9.228, 5.328, 0.0], [-9.228, 5.328, 0.0], [0.0, 0.0, 45.539]], "sites_fractional": [["Si", 0.9959, 0.5031, 0.6048], ["Si", 0.1703, 0.8354, 0.6015], ["Si", 0.9989, 0.0049, 0.602], ["Si", 0.169, 0.3369, 0.6027], ["Si", 0.3316, 0.6666, 0.6021], ["Si", 0.3272, 0.1666, 0.6023], ["Si", 0.5007, 0.5041, 0.6018], ["Si", 0.6687, 0.834, 0.6022], ["Si", 0.5001, 0.003, 0.6004], ["Si", 0.6622, 0.3292, 0.6019], ["Si", 0.8317, 0.668, 0.601], ["Si", 0.8268, 0.1632, 0.6019], ["C", 0.1646, 0.6653, 0.5886], ["C", 0.3331, 0.0032, 0.5877], ["C", 0.1643, 0.1695, 0.5877], ["C", 0.3334, 0.5023, 0.5882], ["C", 0.4995, 0.8333, 0.5891], ["C", 0.497, 0.3343, 0.5892], ["C", 0.6658, 0.6679, 0.5874], ["C", 0.8321, 0.0003, 0.5877], ["C", 0.6658, 0.1675, 0.5867], ["C", 0.8304, 0.4991, 0.5889], ["C", 0.0017, 0.8367, 0.5892], ["C", 0.9984, 0.3349, 0.5909], ["Si", 0.1659, 0.6657, 0.5469], ["Si", 0.3333, 0.0009, 0.5464], ["Si", 0.1661, 0.1672, 0.5465], ["Si", 0.3332, 0.5003, 0.5466], ["Si", 0.5, 0.833, 0.5469], ["Si", 0.4993, 0.3334, 0.547], ["Si", 0.6662, 0.6667, 0.5464], ["Si", 0.8331, 0.9999, 0.5465], ["Si", 0.6667, 0.1669, 0.5461], ["Si", 0.8329, 0.4994, 0.547], ["Si", 0.0005, 0.8343, 0.5469], ["Si", 0.9997, 0.3338, 0.5476], ["C", 0.1667, 0.5, 0.5328], ["C", 0.3333, 0.8333, 0.5328], ["C", 0.1667, 1.0, 0.5328], ["C", 0.3333, 0.3333, 0.5328], ["C", 0.5, 0.6667, 0.5328], ["C", 0.5, 0.1667, 0.5328], ["C", 0.6667, 0.5, 0.5328], ["C", 0.8333, 0.8333, 0.5328], ["C", 0.6667, 1.0, 0.5328], ["C", 0.8333, 0.3333, 0.5328], ["C", 0.0, 0.6667, 0.5328], ["C", 0.0, 0.1667, 0.5328], ["Si", 0.1667, 0.5, 0.4912], ["Si", 0.3333, 0.8333, 0.4912], ["Si", 0.1667, 1.0, 0.4912], ["Si", 0.3333, 0.3333, 0.4912], ["Si", 0.5, 0.6667, 0.4912], ["Si", 0.5, 0.1667, 0.4912], ["Si", 0.6667, 0.5, 0.4912], ["Si", 0.8333, 0.8333, 0.4912], ["Si", 0.6667, 1.0, 0.4912], ["Si", 0.8333, 0.3333, 0.4912], ["Si", 0.0, 0.6667, 0.4912], ["Si", 0.0, 0.1667, 0.4912], ["C", 0.1667, 0.6667, 0.4773], ["C", 0.3333, 0.0, 0.4773], ["C", 0.1667, 0.1667, 0.4773], ["C", 0.3333, 0.5, 0.4773], ["C", 0.5, 0.8333, 0.4773], ["C", 0.5, 0.3333, 0.4773], ["C", 0.6667, 0.6667, 0.4773], ["C", 0.8333, 0.0, 0.4773], ["C", 0.6667, 0.1667, 0.4773], ["C", 0.8333, 0.5, 0.4773], ["C", 0.0, 0.8333, 0.4773], ["C", 0.0, 0.3333, 0.4773], ["Si", 0.1667, 0.6667, 0.4359], ["Si", 0.3333, 0.0, 0.4359], ["Si", 0.1667, 0.1667, 0.4359], ["Si", 0.3333, 0.5, 0.4359], ["Si", 0.5, 0.8333, 0.4359], ["Si", 0.5, 0.3333, 0.4359], ["Si", 0.6667, 0.6667, 0.4359], ["Si", 0.8333, 0.0, 0.4359], ["Si", 0.6667, 0.1667, 0.4359], ["Si", 0.8333, 0.5, 0.4359], ["Si", 0.0, 0.8333, 0.4359], ["Si", 0.0, 0.3333, 0.4359], ["C", 1.0, 0.5, 0.4222], ["C", 0.1667, 0.8333, 0.4222], ["C", 0.0, 0.0, 0.4222], ["C", 0.1667, 0.3333, 0.4222], ["C", 0.3333, 0.6667, 0.4222], ["C", 0.3333, 0.1667, 0.4222], ["C", 0.5, 0.5, 0.4222], ["C", 0.6667, 0.8333, 0.4222], ["C", 0.5, 1.0, 0.4222], ["C", 0.6667, 0.3333, 0.4222], ["C", 0.8333, 0.6667, 0.4222], ["C", 0.8333, 0.1667, 0.4222], ["Si", 1.0, 0.5, 0.3806], ["Si", 0.1667, 0.8333, 0.3806], ["Si", 0.0, 0.0, 0.3806], ["Si", 0.1667, 0.3333, 0.3806], ["Si", 0.3333, 0.6667, 0.3806], ["Si", 0.3333, 0.1667, 0.3806], ["Si", 0.5, 0.5, 0.3806], ["Si", 0.6667, 0.8333, 0.3806], ["Si", 0.5, 1.0, 0.3806], ["Si", 0.6667, 0.3333, 0.3806], ["Si", 0.8333, 0.6667, 0.3806], ["Si", 0.8333, 0.1667, 0.3806], ["C", 0.1667, 0.6667, 0.3668], ["C", 0.3333, 0.0, 0.3668], ["C", 0.1667, 0.1667, 0.3668], ["C", 0.3333, 0.5, 0.3668], ["C", 0.5, 0.8333, 0.3668], ["C", 0.5, 0.3333, 0.3668], ["C", 0.6667, 0.6667, 0.3668], ["C", 0.8333, 0.0, 0.3668], ["C", 0.6667, 0.1667, 0.3668], ["C", 0.8333, 0.5, 0.3668], ["C", 0.0, 0.8333, 0.3668], ["C", 0.0, 0.3333, 0.3668], ["H", 0.1667, 0.6667, 0.3433], ["H", 0.3333, 0.0, 0.3433], ["H", 0.1667, 0.1667, 0.3433], ["H", 0.3333, 0.5, 0.3433], ["H", 0.5, 0.8333, 0.3433], ["H", 0.5, 0.3333, 0.3433], ["H", 0.6667, 0.6667, 0.3433], ["H", 0.8333, 0.0, 0.3433], ["H", 0.6667, 0.1667, 0.3433], ["H", 0.8333, 0.5, 0.3433], ["H", 0.0, 0.8333, 0.3433], ["H", 0.0, 0.3333, 0.3433], ["Si", 0.0024, 0.5046, 0.9975], ["Si", 0.1729, 0.8337, 0.9998], ["Si", 0.0033, 0.9994, 0.9989], ["Si", 0.1662, 0.3302, 0.9992], ["Si", 0.3368, 0.6675, 0.999], ["Si", 0.3328, 0.1667, 0.001], ["Si", 0.5007, 0.4981, 0.0018], ["Si", 0.6652, 0.8314, 1.0], ["Si", 0.5023, 0.9989, 0.9999], ["Si", 0.662, 0.3272, 0.0015], ["Si", 0.8317, 0.6595, 0.998], ["Si", 0.8325, 0.1677, 1.0], ["C", 0.1687, 0.6654, 0.0133], ["C", 0.3363, 0.0016, 0.0135], ["C", 0.1662, 0.1651, 0.0142], ["C", 0.3326, 0.4989, 0.013], ["C", 0.5002, 0.8326, 0.0141], ["C", 0.4991, 0.3314, 0.0152], ["C", 0.6692, 0.6666, 0.0133], ["C", 0.8351, 0.9998, 0.0122], ["C", 0.6665, 0.1644, 0.0147], ["C", 0.8328, 0.4957, 0.0129], ["C", 0.0004, 0.8301, 0.0117], ["C", 0.0012, 0.3357, 0.012], ["Si", 0.1669, 0.6659, 0.0549], ["Si", 0.334, 0.0004, 0.0552], ["Si", 0.1664, 0.1663, 0.0553], ["Si", 0.3326, 0.4998, 0.0549], ["Si", 0.4996, 0.8331, 0.0552], ["Si", 0.4996, 0.3326, 0.056], ["Si", 0.6676, 0.6669, 0.055], ["Si", 0.8337, 1.0, 0.0547], ["Si", 0.6665, 0.166, 0.0556], ["Si", 0.8336, 0.4992, 0.0548], ["Si", 0.9998, 0.8325, 0.0544], ["Si", 0.0003, 0.3344, 0.0545], ["C", 0.1667, 0.5, 0.069], ["C", 0.3333, 0.8333, 0.069], ["C", 0.1667, 1.0, 0.069], ["C", 0.3333, 0.3333, 0.069], ["C", 0.5, 0.6667, 0.069], ["C", 0.5, 0.1667, 0.069], ["C", 0.6667, 0.5, 0.069], ["C", 0.8333, 0.8333, 0.069], ["C", 0.6667, 1.0, 0.069], ["C", 0.8333, 0.3333, 0.069], ["C", 0.0, 0.6667, 0.069], ["C", 0.0, 0.1667, 0.069], ["Si", 0.1667, 0.5, 0.1106], ["Si", 0.3333, 0.8333, 0.1106], ["Si", 0.1667, 1.0, 0.1106], ["Si", 0.3333, 0.3333, 0.1106], ["Si", 0.5, 0.6667, 0.1106], ["Si", 0.5, 0.1667, 0.1106], ["Si", 0.6667, 0.5, 0.1106], ["Si", 0.8333, 0.8333, 0.1106], ["Si", 0.6667, 1.0, 0.1106], ["Si", 0.8333, 0.3333, 0.1106], ["Si", 0.0, 0.6667, 0.1106], ["Si", 0.0, 0.1667, 0.1106], ["C", 0.1667, 0.6667, 0.1244], ["C", 0.3333, 0.0, 0.1244], ["C", 0.1667, 0.1667, 0.1244], ["C", 0.3333, 0.5, 0.1244], ["C", 0.5, 0.8333, 0.1244], ["C", 0.5, 0.3333, 0.1244], ["C", 0.6667, 0.6667, 0.1244], ["C", 0.8333, 0.0, 0.1244], ["C", 0.6667, 0.1667, 0.1244], ["C", 0.8333, 0.5, 0.1244], ["C", 0.0, 0.8333, 0.1244], ["C", 0.0, 0.3333, 0.1244], ["Si", 0.1667, 0.6667, 0.1659], ["Si", 0.3333, 0.0, 0.1659], ["Si", 0.1667, 0.1667, 0.1659], ["Si", 0.3333, 0.5, 0.1659], ["Si", 0.5, 0.8333, 0.1659], ["Si", 0.5, 0.3333, 0.1659], ["Si", 0.6667, 0.6667, 0.1659], ["Si", 0.8333, 0.0, 0.1659], ["Si", 0.6667, 0.1667, 0.1659], ["Si", 0.8333, 0.5, 0.1659], ["Si", 0.0, 0.8333, 0.1659], ["Si", 0.0, 0.3333, 0.1659], ["C", 1.0, 0.5, 0.1796], ["C", 0.1667, 0.8333, 0.1796], ["C", 0.0, 0.0, 0.1796], ["C", 0.1667, 0.3333, 0.1796], ["C", 0.3333, 0.6667, 0.1796], ["C", 0.3333, 0.1667, 0.1796], ["C", 0.5, 0.5, 0.1796], ["C", 0.6667, 0.8333, 0.1796], ["C", 0.5, 1.0, 0.1796], ["C", 0.6667, 0.3333, 0.1796], ["C", 0.8333, 0.6667, 0.1796], ["C", 0.8333, 0.1667, 0.1796], ["Si", 1.0, 0.5, 0.2212], ["Si", 0.1667, 0.8333, 0.2212], ["Si", 0.0, 0.0, 0.2212], ["Si", 0.1667, 0.3333, 0.2212], ["Si", 0.3333, 0.6667, 0.2212], ["Si", 0.3333, 0.1667, 0.2212], ["Si", 0.5, 0.5, 0.2212], ["Si", 0.6667, 0.8333, 0.2212], ["Si", 0.5, 1.0, 0.2212], ["Si", 0.6667, 0.3333, 0.2212], ["Si", 0.8333, 0.6667, 0.2212], ["Si", 0.8333, 0.1667, 0.2212], ["C", 0.1667, 0.6667, 0.235], ["C", 0.3333, 0.0, 0.235], ["C", 0.1667, 0.1667, 0.235], ["C", 0.3333, 0.5, 0.235], ["C", 0.5, 0.8333, 0.235], ["C", 0.5, 0.3333, 0.235], ["C", 0.6667, 0.6667, 0.235], ["C", 0.8333, 0.0, 0.235], ["C", 0.6667, 0.1667, 0.235], ["C", 0.8333, 0.5, 0.235], ["C", 0.0, 0.8333, 0.235], ["C", 0.0, 0.3333, 0.235], ["H", 0.1667, 0.6667, 0.2585], ["H", 0.3333, 0.0, 0.2585], ["H", 0.1667, 0.1667, 0.2585], ["H", 0.3333, 0.5, 0.2585], ["H", 0.5, 0.8333, 0.2585], ["H", 0.5, 0.3333, 0.2585], ["H", 0.6667, 0.6667, 0.2585], ["H", 0.8333, 0.0, 0.2585], ["H", 0.6667, 0.1667, 0.2585], ["H", 0.8333, 0.5, 0.2585], ["H", 0.0, 0.8333, 0.2585], ["H", 0.0, 0.3333, 0.2585], ["O", 0.8234, 0.6711, 0.6365], ["O", 0.6331, 0.3018, 0.9653], ["Ta", 0.1583, 0.5444, 0.7378], ["O", 0.1928, 0.0625, 0.6934], ["Ta", 0.247, 0.7559, 0.6688], ["O", 0.1051, 0.4809, 0.8425], ["Ti", 0.1646, 0.1586, 0.6641], ["O", 0.0104, 0.9182, 0.8639], ["O", 0.3347, 0.2269, 0.7959], ["Ta", 0.5209, 0.8108, 0.9329], ["Ta", 0.4097, 0.0936, 0.8753], ["Ti", 0.9099, 0.5297, 0.6782], ["O", 0.3379, 0.3395, 0.9194], ["O", 0.7518, 0.2465, 0.7431], ["O", 0.0318, 0.7395, 0.9232], ["O", 0.2911, 0.4943, 0.7522], ["O", 0.7164, 0.3886, 0.8035], ["Ta", 0.6677, 0.2216, 0.8279], ["O", 0.9858, 0.1625, 0.684], ["O", 0.3321, 0.1793, 0.9643], ["O", 0.6458, 0.9983, 0.916], ["O", 0.006, 0.9098, 0.8094], ["O", 0.2436, 0.5777, 0.6924], ["O", 0.8003, 0.3436, 0.9202], ["Ti", 0.3703, 0.9092, 0.7673], ["O", 0.5045, 0.5249, 0.6383], ["O", 0.3908, 0.9053, 0.6865], ["O", 0.9728, 0.4665, 0.713], ["O", 0.1955, 0.3489, 0.6391], ["O", 0.9352, 0.1009, 0.8483], ["O", 0.2641, 0.1082, 0.8482], ["O", 0.1951, 0.8363, 0.6368], ["O", 0.2621, 0.8867, 0.8017], ["O", 0.0287, 0.5029, 0.7707], ["Ta", 0.6747, 0.1643, 0.9371], ["O", 0.7389, 0.9224, 0.8064], ["O", 0.4352, 0.4848, 0.8042], ["Ta", 0.3559, 0.1796, 0.719], ["O", 0.6482, 0.303, 0.6374], ["O", 0.7595, 0.5603, 0.6868], ["O", 0.03, 0.1595, 0.9065], ["O", 0.8477, 0.3225, 0.8527], ["O", 0.6537, 0.4978, 0.9199], ["O", 0.4996, 0.1984, 0.691], ["Ta", 0.8225, 0.4222, 0.7672], ["O", 0.7975, 0.1376, 0.6374], ["O", 0.993, 0.5191, 0.6409], ["Ti", 0.866, 0.9108, 0.8319], ["O", 0.4732, 0.3591, 0.741], ["O", 0.3473, 0.6794, 0.9626], ["O", 0.686, 0.8333, 0.6383], ["O", 0.5324, 0.8966, 0.7616], ["O", 0.5199, 0.0024, 0.9637], ["O", 0.521, 0.6245, 0.6878], ["O", 0.5758, 0.7045, 0.9077], ["O", 0.3488, 0.793, 0.9153], ["O", 0.5008, 0.4818, 0.9665], ["Ta", 0.3459, 0.5032, 0.6687], ["O", 0.1949, 0.2939, 0.8484], ["O", 0.2042, 0.8368, 0.9648], ["Ti", 0.7005, 0.0218, 0.7797], ["O", 0.2798, 0.902, 0.8663], ["O", 0.7063, 0.0634, 0.6902], ["Ta", 0.3778, 0.3318, 0.831], ["O", 0.5179, 0.2654, 0.8453], ["Ti", 0.8622, 0.2461, 0.7117], ["Ta", 0.0088, 0.2899, 0.8294], ["O", 0.0414, 0.3099, 0.7332], ["Ta", 0.6578, 0.6135, 0.8827], ["Ti", 0.9817, 0.5235, 0.8652], ["O", 0.8478, 0.0524, 0.7525], ["O", 0.2991, 0.1589, 0.6379], ["Ta", 0.1497, 0.1656, 0.9363], ["O", 0.2194, 0.0835, 0.9037], ["O", 0.3706, 0.0491, 0.7439], ["Ta", 0.6099, 0.1507, 0.666], ["O", 0.8153, 0.8557, 0.686], ["O", 0.0726, 0.7044, 0.6884], ["O", 0.0128, 0.5336, 0.9609], ["O", 0.7955, 0.3166, 0.6808], ["O", 0.5036, 0.1801, 0.9145], ["O", 0.5704, 0.0839, 0.8615], ["O", 0.8284, 0.5749, 0.8833], ["Ti", 0.8307, 0.0192, 0.6661], ["O", 0.0948, 0.2752, 0.7933], ["O", 0.9986, 0.0284, 0.6383], ["Ti", 0.0375, 0.1782, 0.758], ["Ti", 0.1058, 0.1063, 0.8735], ["O", 0.2062, 0.1898, 0.746], ["Ta", 0.1436, 0.8781, 0.8331], ["Ti", 0.3627, 0.3763, 0.7687], ["O", 0.5009, 0.4756, 0.864], ["Ti", 0.1793, 0.7072, 0.9362], ["O", 0.7354, 0.7499, 0.8533], ["O", 0.251, 0.7431, 0.7464], ["O", 0.3265, 0.657, 0.6394], ["O", 0.5051, 0.0118, 0.6362], ["O", 0.6482, 0.8245, 0.9643], ["O", 0.8222, 0.6299, 0.9626], ["Ta", 0.4876, 0.343, 0.939], ["O", 0.3067, 0.3326, 0.688], ["O", 0.0488, 0.5446, 0.9017], ["O", 0.5672, 0.0795, 0.7993], ["O", 0.8152, 0.1746, 0.9642], ["Ta", 0.8702, 0.5534, 0.9274], ["O", 0.8337, 0.2166, 0.8035], ["O", 0.1595, 0.3111, 0.9634], ["Ta", 0.7019, 0.6809, 0.6675], ["O", 0.0238, 0.0142, 0.9628], ["O", 0.7982, 0.5524, 0.7502], ["O", 0.0326, 0.6829, 0.8403]]}, "definitions": "The barrier for holes is the channel's valence edge less the insulator's, and that for electrons is the insulator's conduction edge less the channel's. By our own rule, the glass's valence edge passes over one filled level for every 20 anions, which in oxides usually puts it 0.2 to 0.7 eV under the highest, and with nitrogen can put it further. Its conduction edge passes over up to as many empty levels that are spread over fewer than ten atoms.", "notes_on_the_results": {"known_limit": "Against 12 measured cases on GaN and SiC, ten of this method's conduction edges were within about 0.8 eV, as often high as low. MgO's was about 3 eV too low, and that of an oxide of Al and Ti 1.5 eV too high. So a change in the barrier for electrons between insulators was no better than predicting none. "}, "run_times": ["r²SCAN and HSE06 on the channel's crystal (8 atoms): 8 s on 16 vCPUs (Intel Xeon).", "melt, quench and vibrations of the glass with PET-MAD, 6 runs (99 atoms): 1,526 to 2,087 s each on 4 vCPUs (AMD EPYC).", "r²SCAN relaxation of the glass in the DFT code, 6 runs (99 atoms): 142 to 1,364 s each on 16 vCPUs (AMD EPYC, Intel Xeon).", "levels of the glass in the DFT code, once with HSE06 and twice with dielectric-dependent PBE0, 6 runs (99 atoms): 264 to 452 s each on 16 vCPUs (AMD EPYC, Intel Xeon).", "melt and quench of the insulator on the channel with PET-MAD, 10 runs (279 atoms): 849 to 2,182 s each on 16 vCPUs (AMD EPYC, Intel Xeon).", "r²SCAN relaxation of the stack in the DFT code, 10 runs (375 atoms): 175 to 497 s each on 16 vCPUs (AMD EPYC, Intel Xeon)."]}